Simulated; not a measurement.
{"material": "A monolayer of HfOCl₂, of NbOI₂'s type", "method": "Plane-wave PAW DFT in VASP, with static nuclei and a dipole correction, for a free-standing layer. It's relaxed in r²SCAN+rVV10 at 700 eV and 8×6 k-points, and everything is relaxed again in each of r²SCAN, PBEsol and LDA. The polar form's lattice is relaxed. HSE06 gives single points on the r²SCAN+rVV10 structures, at 450 eV and 6×4 k-points. Levels are generalised Kohn–Sham ones, on the mesh and the lines of symmetry, or for HSE06 on its mesh and at the main method's edges and valleys. Spin–orbit coupling is left out unless it's named, and starts with spin were tried in r²SCAN+rVV10. The layer's type of structure is assumed, and it may never have been made in that form. The polar form is tested by shaking it and relaxing it again without symmetry, in one cell. A reversal is the same in every cell, on the polar form's lattice. Its path is a climbing-image elastic band without symmetry, by way of the lowest of several forms that lie midway between the polarities. Any other of those that lies under that band's top gets a band too, and the lowest top, to within 1%, is the barrier. It's tested for a lower way beside it, by its curvatures or, if it's a midway form, by a shake. HSE06's barrier is only the highest of its energies at the summits and wells of r²SCAN+rVV10's path, and not its own saddle's. Real layers switch by nuclei and moving walls, so the barrier gives no coercive field or Curie temperature. The FFT grids are set by hand, so that compared runs share them, and VASP warns wherever one is under its accurate size.", "definitions": "The layer has metal–oxygen chains along x, which halogens bridge along y, in a rectangular cell of 8 atoms. Its polar shift is the metals' along x, from midway between their oxygens. The pairing is the difference between the long and short metal–metal distances along y. The polarisation is the dipole per area, from Berry phases on the straight way from no shift, and the effective charge is a metal's share of that dipole over the shift.", "known_errors": ["Against measurements, r²SCAN+rVV10's mean absolute error, as a share of their mean, is 0.4% for lattice constants (16 values; 8% in changes between like cases, with 15 of 16 the right way; mark met); 21% for polar displacements in the types of NbOI₂ and CuInP₂S₆ (8 values, mostly too low; 33% in changes between like cases, with 5 of 5 the right way; mark missed); 5% for the metals' pairing in NbOI₂'s type (3 values, mostly too high; 16% in changes between like cases, with 3 of 3 the right way; mark met); and it's right on whether one cell is polar, antipolar or centred for 17 of 17 compounds (mark met). The marks are our own, and were set beforehand. Nearly all those measurements are of bulk crystals, and some at room temperature. They don't include the lattices of SnS, SnSe, GeS or GeSe, on which the methods differ far more.", "Polarisations and barriers weren't checked against measurements. In an early sample of these monolayers, r²SCAN+rVV10's barriers differ from the RPA's by 4.6% (4 cases, mostly above, and 8% at worst). A barrier depends steeply on the lattice. Repeats with other shakes and four times the search found no lower form, and moved the relaxed barriers by up to 0.2 meV a cell in SnS, GeSe and In₂Se₃, and 2.5 meV (0.9%) in CuInP₂S₆.", "In an early sample, Quantum ESPRESSO differs from VASP by 0.1% (2 cases, mostly below, and 0.8% at worst) in the polarisation, and 3.0% (2 cases, and 47% at worst) in the barrier. Each such percentage is the sum of the differences' sizes over the sum of the values'. A later case can differ by more than the sample's worst.", "Band edges and gaps weren't checked against measurements. These methods' gaps, HSE06's included, are usually under a free layer's quasiparticle gap."], "verdict": {"r²SCAN+rVV10": "It has no polar well along x. When shaken it falls by 26.6 meV a cell, to a form whose shift is 0.00 Å in size. So no barrier is given.", "r²SCAN": "It has no polar well along x. When shaken it falls by 26.1 meV a cell, to a form whose shift is 0.00 Å in size. So no barrier is given.", "PBEsol": "It has no polar well along x. When shaken it falls by 47.5 meV a cell, to a form whose shift is 0.00 Å in size. So no barrier is given.", "LDA": "It has no polar well along x. When shaken it falls by 65.0 meV a cell, to a form whose shift is 0.00 Å in size. So no barrier is given.", "methods_agree_on_whether_it_has_a_stable_polar_form": "yes", "lower_forms": "Another form, listed below or met on the path of reversal, lies under it by at least 26 meV a cell in r²SCAN+rVV10."}, "form_relaxed_from_a_polar_start": {"r²SCAN+rVV10": {"lattice_A": [3.926, 7.389], "thickness_A": 3.49, "polar_shift_A": 0.0, "pairing_A": 0.0}, "r²SCAN": {"lattice_A": [3.931, 7.43], "thickness_A": 3.48, "polar_shift_A": 0.0, "pairing_A": 0.0}, "PBEsol": {"lattice_A": [3.935, 7.368], "thickness_A": 3.47, "polar_shift_A": 0.0, "pairing_A": 0.0}, "LDA": {"lattice_A": [3.915, 7.282], "thickness_A": 3.45, "polar_shift_A": 0.0, "pairing_A": 0.0}, "r²SCAN+rVV10_bonds_A": ["Hf: 2 O at 1.96, 4 Cl at 2.54"], "gap_eV": {"r²SCAN+rVV10": 2.997, "r²SCAN": 3.038, "PBEsol": 2.405, "PBEsol with spin–orbit coupling": 2.368, "LDA": 2.236, "HSE06": 4.075}, "valence_and_conduction_edges_against_the_vacuum_above_eV": {"r²SCAN+rVV10": [-7.373, -4.376], "r²SCAN": [-7.395, -4.357], "PBEsol": [-6.928, -4.523], "PBEsol with spin–orbit coupling": [-6.908, -4.54], "LDA": [-7.042, -4.807], "HSE06": [-8.129, -4.055]}, "their_places": {"r²SCAN+rVV10": ["Γ", "Γ"], "PBEsol with spin–orbit coupling": ["Γ", "Γ"], "HSE06": ["Γ", "Γ"]}}, "other_forms'_energies_on_that_lattice_meV_per_cell": {"with no polar shift": {"r²SCAN+rVV10": 0.0, "r²SCAN": 0.0, "PBEsol": 0.0, "LDA": 0.0}, "with the cell's two metals shifted opposite ways": {"r²SCAN+rVV10": "relaxes to no shift", "r²SCAN": "relaxes to no shift", "PBEsol": "relaxes to no shift", "LDA": "relaxes to no shift"}}, "other_forms'_energies_on_their_own_lattices_meV_per_cell": {"with no polar shift": {"r²SCAN+rVV10": 0.0, "r²SCAN": 0.0, "PBEsol": 0.0, "LDA": 0.0}, "with the cell's two metals shifted opposite ways": {"r²SCAN+rVV10": "relaxes to no shift", "r²SCAN": "relaxes to no shift", "PBEsol": "relaxes to no shift", "LDA": "relaxes to no shift"}}, "other_forms_in_larger_cells": {"search": "The learned potential PET-MAD relaxed 96 shaken starts in cells of 1×1, 2×1 and 1×2, on the polar form's lattice. r²SCAN+rVV10 then roughly relaxed its lowest other forms, which can lead back to one that is listed above.", "r²SCAN+rVV10": [{"cell": "1×1", "energy_over_the_polar_form_meV_per_cell": -26.0, "space_group_within_0.1_A": "Pmma", "size_of_its_step_V": 0.0, "thickness_A": 3.47}, {"cell": "2×1", "energy_over_the_polar_form_meV_per_cell": -26.0, "space_group_within_0.1_A": "Pmma", "size_of_its_step_V": 0.0, "thickness_A": 3.47}]}, "r²SCAN+rVV10_structure_relaxed_from_a_polar_start": {"cell_A": [[3.9265, 0.0, 0.0], [0.0, 7.3885, 0.0], [0.0, 0.0, 18.0]], "fractional_positions": {"Hf": "0.0125 0.7500 0.5000; 0.0125 0.2500 0.5000", "O": "0.5124 0.7500 0.5000; 0.5124 0.2500 0.5000", "Cl": "0.0125 0.0000 0.5968; 0.0125 0.0000 0.4032; 0.0125 0.5000 0.5968; 0.0125 0.5000 0.4032"}}, "run_times": ["r²SCAN+rVV10 relaxation in VASP, 6 runs (8 atoms): 160 to 3,966 s each on 16 vCPUs (AMD EPYC, Intel Xeon).", "r²SCAN+rVV10 single point and bands in VASP (8 atoms): 434 s on 32 vCPUs (AMD EPYC).", "r²SCAN+rVV10 relaxation in VASP, 5 runs (8 to 16 atoms): 854 to 1,939 s each on 32 vCPUs (AMD EPYC, Intel Xeon).", "r²SCAN relaxation in VASP, 4 runs (8 atoms): 232 to 2,050 s each on 16 vCPUs (AMD EPYC, Intel Xeon).", "r²SCAN single point and bands in VASP (8 atoms): 291 s on 32 vCPUs (Intel Xeon).", "r²SCAN relaxation in VASP, 3 runs (8 atoms): 801 to 1,396 s each on 32 vCPUs (AMD EPYC).", "PBEsol relaxation in VASP, 6 runs (8 atoms): 102 to 1,552 s each on 16 vCPUs (AMD EPYC).", "PBEsol single point and bands in VASP (8 atoms): 255 s on 16 vCPUs (AMD EPYC).", "PBEsol single point and bands with spin–orbit coupling in VASP (8 atoms): 678 s on 32 vCPUs (AMD EPYC).", "LDA relaxation in VASP, 6 runs (8 atoms): 114 to 1,221 s each on 16 vCPUs (AMD EPYC, Intel Xeon).", "LDA single point and bands in VASP (8 atoms): 246 s on 16 vCPUs (AMD EPYC).", "HSE06 single point in VASP (8 atoms): 1,261 s on 32 vCPUs (AMD EPYC).", "r²SCAN+rVV10 single points with spin in VASP (8 atoms): 1,507 s on 16 vCPUs (Intel Xeon).", "a search for other forms with the learned potential PET-MAD (16 atoms): 106 s on 16 vCPUs (AMD EPYC).", "r²SCAN+rVV10 single points in VASP, 2 runs (8 to 16 atoms): 313 to 1,322 s each on 16 vCPUs (AMD EPYC)."]}